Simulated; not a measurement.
{"formula": "KTl2HoCl6", "space_group": "R-3", "property": "orbital make-up of the electronic states", "method": {"name": "r²SCAN+rVV10, with Löwdin's projections of the states", "program": "our DFT code", "known_error": "In our tests on 61 crystals, our DFT code and VASP agreed within 0.05 eV on a centre and 1 point on a share nine times in ten, but another choice of orbitals often changes a share by 10 to 60% of itself, and typically moves a centre by 0.1 eV, or by 0.3 for an early metal's d and 0.7 for a metal's p."}, "notes": ["Our DFT code projects the states on free atoms' orbitals, made orthogonal by Löwdin's method, and our own script averages over energy, so counts and shares are approximate.", "A shell's centre is the mean energy of the middle 80% of its filled states, over all its element's atoms, and its marks are the means around their 10% and 90% points. Its count includes its share of the bonds, so a formally empty shell has one too.", "Energies are from the valence-band top, and states are counted down to −17 eV. A shell may have gaps between its marks, so its centre is a mean and needn't be a level. Weight in a distant band can pull a mark far out, and the centre too.", "The shares of the highest filled and the lowest empty state are means over any states that are degenerate with them. Those within 0.3 eV can differ, since a flatter band nearby can outweigh that state.", "The rest of the states lies in shells that aren't named, such as most elements' outer s, or in no orbital, as between the atoms. Most metals' empty p shells aren't projected on, so their neighbours' counts and shares take in part of that weight.", "The d shell of Ho is wide enough to take in part of the neighbours' states, so its weight in the filled states can be too high.", "These states are calculated without spin–orbit coupling, which would split Tl 6p.", "The remaining notes are on the crystal's structure and ground state.", "Ho is calculated as trivalent, with its 4f electrons held in the core, so their moment and levels are left out. Its PAW file is pslibrary's, regenerated with an added f projector that was set by agreement with VASP.", "The gap in r²SCAN+rVV10 is usually too narrow, but the 4f levels that are left out, above all Pr's and Tb's, can really lie inside a wide gap, and make the real one narrower still.", "With spin–orbit coupling a gap in r²SCAN+rVV10 is usually too narrow, so it needn't be nearer the real one than the gap without.", "The ground state's values with spin–orbit coupling are our DFT code's without it, plus the changes that VASP finds in r²SCAN, since our DFT code can't add it with our PAW files that hold 4f electrons in the core."], "caution": "The crystal's structure or ground state is in some doubt; see the notes after the results.", "structure": {"cell": {"a": 7.907, "c": 17.281}, "sites": [["K", "3a", 0, 0, 0], ["Tl", "6c", 0, 0, 0.2652], ["Ho", "3b", 0, 0, 0.5], ["Cl", "18f", 0.0446, 0.2873, 0.5884]], "relaxed_in": "r²SCAN+rVV10", "starting_structure": "a calculated one from the Alexandria database"}, "values": {"filled_shells": {"K 3p": {"electrons_per_atom": 6.0, "centre_eV": -11.35, "lower_mark_eV": -11.4, "upper_mark_eV": -11.3}, "Tl 6s": {"electrons_per_atom": 2.0, "centre_eV": -2.7, "lower_mark_eV": -3.9, "upper_mark_eV": -0.2}, "Tl 6p": {"electrons_per_atom": 0.7, "centre_eV": null, "lower_mark_eV": null, "upper_mark_eV": -1.0}, "Ho 5d": {"electrons_per_atom": 1.7, "centre_eV": null, "lower_mark_eV": null, "upper_mark_eV": -1.3}, "Cl 3p": {"electrons_per_atom": 5.5, "centre_eV": -1.43, "lower_mark_eV": -2.6, "upper_mark_eV": -0.5}}, "shares_within_0.3_eV_of_the_valence_band_top_percent": {"Cl 3p": 71, "Tl 6s": 26, "Tl 6p": 1, "Ho 5d": 1, "the rest": 1}, "shares_within_0.3_eV_of_the_conduction_band_bottom_percent": {"Tl 6p": 72, "Ho 5d": 11, "Cl 3p": 6, "Tl 6s": 1, "the rest": 11}, "shares_of_the_highest_filled_state_percent": {"Cl 3p": 67, "Tl 6s": 28, "Ho 5d": 2, "Tl 6p": 2, "the rest": 1}, "shares_of_the_lowest_empty_state_percent": {"Tl 6p": 76, "Ho 5d": 11, "Cl 3p": 5, "Tl 6s": 1, "the rest": 7}}, "ground_state": {"method": "r²SCAN+rVV10", "program": "our DFT code", "energy_above_hull_meV_per_atom": 36, "magnetic_order_without_4f_moments": "none"}, "notes_on_the_results": {"notes": ["Part of Tl 6p lies far down, among the s bands, which pull its lower mark down to −13.7 eV, and can pull its centre too, which comes out at −3.88 eV, so neither is given as a value.", "Part of Ho 5d lies far down, among the s bands, which pull its lower mark down to −13.7 eV, and can pull its centre too, which comes out at −3.78 eV, so neither is given as a value.", "The highest energy at which K 3p holds most of the states is −11.31 eV, and the next band begins 2.00 eV above that.", "The remaining notes are on the crystal's structure and ground state.", "The crystal's relaxation moved far from the starting structure.", "The crystal's relaxation began in space group R3 with 10 atoms in the primitive cell, and ended within 0.03 Å of the higher symmetry of space group R-3.", "The ground state's band edges weren't searched for again with spin–orbit coupling, so its gap with that may be too wide."]}, "run_times": {"this_property": ["Our DFT code, r²SCAN+rVV10 single point with density of states (10 atoms, 4×4×4 k-mesh, 9×9×9 k-mesh for the density of states): 20 s on 16 vCPUs (Intel Xeon)."]}}